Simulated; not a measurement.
{"series": "Responses to fields and strains: Wurtzites with 6 Ti on cation sites and 2 cation vacancies, in a cell of 48 formula units, stress-free", "what_changes": "the host", "about": "These values are gathered from the members' own records, and the series may have further members that aren't given here. A pair of members is compared in the methods that have both. The methods disagree on it if two put it in opposite orders, each by more than any stated margin, and it's otherwise too close to tell if one is within that margin. Signs are counted likewise. A percentage is null where the mean size is within the margin. Agreement between methods doesn't show that they're right.", "quantities": [{"quantity": "the wurtzite phase's static permittivity along c", "methods_and_checks": [{"for": ["GaN"], "about": "DFT, for one domain at 0 K, from structures that the learned potential PET-MAD proposed. Each functional has its own relaxations. Against measurements, the static permittivity of stress-free cells in r²SCAN+rVV10 had errors of +0 to +1% (2 values) in GaN."}, {"for": ["Al0.75Sc0.25N", "Al0.67Sc0.33N"], "about": "DFT, for one domain at 0 K, from structures that the learned potential PET-MAD proposed. Each functional has its own relaxations. Against measurements, the static permittivity of stress-free cells in r²SCAN+rVV10 had errors of −35 to +15% (9 values) in AlN and its alloys."}], "members": [{"member": "GaN", "r²SCAN+rVV10": 11.49, "r²SCAN": 11.54, "PBEsol": 12.18, "LDA": 11.77, "HSE06": 11.15}, {"member": "Al0.75Sc0.25N", "r²SCAN+rVV10": 19.9, "r²SCAN": 19.8, "PBEsol": 23.26, "LDA": 30.2, "HSE06": 19.69}, {"member": "Al0.67Sc0.33N", "r²SCAN+rVV10": 20.15, "r²SCAN": 20.1, "HSE06": 20.02}], "agreement": {"margin": 0.05, "all methods": {"on_each_member's_sign": {"agree": 3, "disagree": 0}, "on_each_pair's_order": {"agree": 3, "disagree": 0}}, "r²SCAN against r²SCAN+rVV10": {"on_each_member's_sign": {"agree": 3, "disagree": 0}, "on_each_pair's_order": {"agree": 3, "disagree": 0}, "mean_difference": -0.0333, "mean_absolute_difference_as_percent_of_the_mean_size": 0.4, "mean_absolute_difference_in_changes_between_members_as_percent_of_their_mean_size": 1.7}, "HSE06 against r²SCAN+rVV10": {"on_each_member's_sign": {"agree": 3, "disagree": 0}, "on_each_pair's_order": {"agree": 3, "disagree": 0}, "mean_difference": -0.227, "mean_absolute_difference_as_percent_of_the_mean_size": 1.3, "mean_absolute_difference_in_changes_between_members_as_percent_of_their_mean_size": 2.4}, "PBEsol against r²SCAN+rVV10": {"on_each_member's_sign": {"agree": 2, "disagree": 0}, "on_each_pair's_order": {"agree": 1, "disagree": 0}, "mean_difference": 2.03, "mean_absolute_difference_as_percent_of_the_mean_size": 12.9, "mean_absolute_difference_in_changes_between_members_as_percent_of_their_mean_size": 31.7}, "LDA against r²SCAN+rVV10": {"on_each_member's_sign": {"agree": 2, "disagree": 0}, "on_each_pair's_order": {"agree": 1, "disagree": 0}, "mean_difference": 5.29, "mean_absolute_difference_as_percent_of_the_mean_size": 33.7, "mean_absolute_difference_in_changes_between_members_as_percent_of_their_mean_size": 119.1}}}, {"quantity": "the wurtzite phase's e33, in C/m²", "methods_and_checks": [{"for": ["GaN"], "about": "DFT, for one domain at 0 K, from structures that the learned potential PET-MAD proposed. Each functional has its own relaxations. This quantity wasn't checked against measurements in GaN."}, {"for": ["Al0.75Sc0.25N", "Al0.67Sc0.33N"], "about": "DFT, for one domain at 0 K, from structures that the learned potential PET-MAD proposed. Each functional has its own relaxations. Against measurements, the constants e of stress-free cells in r²SCAN+rVV10 had errors of −13 to +24% (14 values) in AlN and its alloys."}], "members": [{"member": "GaN", "r²SCAN+rVV10": 0.98, "r²SCAN": 0.9, "PBEsol": 0.94, "LDA": 1.02, "HSE06": 0.93}, {"member": "Al0.75Sc0.25N", "r²SCAN+rVV10": 3.77, "r²SCAN": 3.71, "PBEsol": 4.34, "LDA": 5.47, "HSE06": 3.87}, {"member": "Al0.67Sc0.33N", "r²SCAN+rVV10": 3.58, "r²SCAN": 3.39, "HSE06": 3.56}], "agreement": {"margin": 0.015, "all methods": {"on_each_member's_sign": {"agree": 3, "disagree": 0}, "on_each_pair's_order": {"agree": 3, "disagree": 0}}, "r²SCAN against r²SCAN+rVV10": {"on_each_member's_sign": {"agree": 3, "disagree": 0}, "on_each_pair's_order": {"agree": 3, "disagree": 0}, "mean_difference": -0.11, "mean_absolute_difference_as_percent_of_the_mean_size": 4.0, "mean_absolute_difference_in_changes_between_members_as_percent_of_their_mean_size": 4.7}, "HSE06 against r²SCAN+rVV10": {"on_each_member's_sign": {"agree": 3, "disagree": 0}, "on_each_pair's_order": {"agree": 3, "disagree": 0}, "mean_difference": 0.01, "mean_absolute_difference_as_percent_of_the_mean_size": 2.0, "mean_absolute_difference_in_changes_between_members_as_percent_of_their_mean_size": 5.4}, "PBEsol against r²SCAN+rVV10": {"on_each_member's_sign": {"agree": 2, "disagree": 0}, "on_each_pair's_order": {"agree": 1, "disagree": 0}, "mean_difference": 0.265, "mean_absolute_difference_as_percent_of_the_mean_size": 12.8, "mean_absolute_difference_in_changes_between_members_as_percent_of_their_mean_size": 21.9}, "LDA against r²SCAN+rVV10": {"on_each_member's_sign": {"agree": 2, "disagree": 0}, "on_each_pair's_order": {"agree": 1, "disagree": 0}, "mean_difference": 0.87, "mean_absolute_difference_as_percent_of_the_mean_size": 36.6, "mean_absolute_difference_in_changes_between_members_as_percent_of_their_mean_size": 59.5}}}, {"quantity": "the wurtzite phase's d33 with its plane clamped, in pm/V", "methods_and_checks": [{"for": ["GaN"], "about": "DFT, for one domain at 0 K, from structures that the learned potential PET-MAD proposed. Each functional has its own relaxations. This quantity wasn't checked against measurements in GaN."}, {"for": ["Al0.75Sc0.25N", "Al0.67Sc0.33N"], "about": "DFT, for one domain at 0 K, from structures that the learned potential PET-MAD proposed. Each functional has its own relaxations. Against measurements, the constants d of stress-free cells in r²SCAN+rVV10 had errors of −22 to +28% (9 values) in AlN and its alloys."}], "members": [{"member": "GaN", "r²SCAN+rVV10": 3.07, "r²SCAN": 2.83, "PBEsol": 3.14, "LDA": 3.18, "HSE06": 2.88}, {"member": "Al0.75Sc0.25N", "note": "Its own record lists a doubt. The wurtzite phase's softest strain has a modulus of 63 GPa in r²SCAN+rVV10, 65 GPa in r²SCAN, 38 GPa in PBEsol, 12 GPa in LDA and 65 GPa in HSE06, so the constants d that involve it are uncertain.", "r²SCAN+rVV10": 24.05, "r²SCAN": 23.83, "PBEsol": 35.22, "LDA": 50.82, "HSE06": 25.91}, {"member": "Al0.67Sc0.33N", "r²SCAN+rVV10": 25.41, "r²SCAN": 22.88, "HSE06": 25.3}], "agreement": {"margin": 0.05, "all methods": {"on_each_member's_sign": {"agree": 3, "disagree": 0}, "on_each_pair's_order": {"agree": 2, "disagree": 1}}, "r²SCAN against r²SCAN+rVV10": {"on_each_member's_sign": {"agree": 3, "disagree": 0}, "on_each_pair's_order": {"agree": 2, "disagree": 1}, "mean_difference": -0.997, "mean_absolute_difference_as_percent_of_the_mean_size": 5.7, "mean_absolute_difference_in_changes_between_members_as_percent_of_their_mean_size": 10.3}, "HSE06 against r²SCAN+rVV10": {"on_each_member's_sign": {"agree": 3, "disagree": 0}, "on_each_pair's_order": {"agree": 2, "disagree": 1}, "mean_difference": 0.52, "mean_absolute_difference_as_percent_of_the_mean_size": 4.1, "mean_absolute_difference_in_changes_between_members_as_percent_of_their_mean_size": 9.2}, "PBEsol against r²SCAN+rVV10": {"on_each_member's_sign": {"agree": 2, "disagree": 0}, "on_each_pair's_order": {"agree": 1, "disagree": 0}, "mean_difference": 5.62, "mean_absolute_difference_as_percent_of_the_mean_size": 41.4, "mean_absolute_difference_in_changes_between_members_as_percent_of_their_mean_size": 52.9}, "LDA against r²SCAN+rVV10": {"on_each_member's_sign": {"agree": 2, "disagree": 0}, "on_each_pair's_order": {"agree": 1, "disagree": 0}, "mean_difference": 13.4, "mean_absolute_difference_as_percent_of_the_mean_size": 99.1, "mean_absolute_difference_in_changes_between_members_as_percent_of_their_mean_size": 127.1}}}, {"quantity": "the wurtzite phase's thickness coupling kt², in %", "methods_and_checks": [{"for": ["GaN"], "about": "DFT, for one domain at 0 K, from structures that the learned potential PET-MAD proposed. Each functional has its own relaxations. This quantity wasn't checked against measurements in GaN."}, {"for": ["Al0.75Sc0.25N", "Al0.67Sc0.33N"], "about": "DFT, for one domain at 0 K, from structures that the learned potential PET-MAD proposed. Each functional has its own relaxations. Against measurements, the coupling of stress-free cells in r²SCAN+rVV10 had errors of −4 to +94% (7 values) in AlN and its alloys."}], "members": [{"member": "GaN", "r²SCAN+rVV10": 2.9, "r²SCAN": 2.4, "PBEsol": 2.7, "LDA": 3.0, "HSE06": 2.6}, {"member": "Al0.75Sc0.25N", "r²SCAN+rVV10": 34.0, "r²SCAN": 33.5, "PBEsol": 42.6, "LDA": 51.0, "HSE06": 36.5}, {"member": "Al0.67Sc0.33N", "r²SCAN+rVV10": 33.8, "r²SCAN": 30.3, "HSE06": 33.7}], "agreement": {"margin": 0.15, "all methods": {"on_each_member's_sign": {"agree": 3, "disagree": 0}, "on_each_pair's_order": {"agree": 3, "disagree": 0}}, "r²SCAN against r²SCAN+rVV10": {"on_each_member's_sign": {"agree": 3, "disagree": 0}, "on_each_pair's_order": {"agree": 3, "disagree": 0}, "mean_difference": -1.5, "mean_absolute_difference_as_percent_of_the_mean_size": 6.4, "mean_absolute_difference_in_changes_between_members_as_percent_of_their_mean_size": 9.6}, "HSE06 against r²SCAN+rVV10": {"on_each_member's_sign": {"agree": 3, "disagree": 0}, "on_each_pair's_order": {"agree": 3, "disagree": 0}, "mean_difference": 0.7, "mean_absolute_difference_as_percent_of_the_mean_size": 4.1, "mean_absolute_difference_in_changes_between_members_as_percent_of_their_mean_size": 9.0}, "PBEsol against r²SCAN+rVV10": {"on_each_member's_sign": {"agree": 2, "disagree": 0}, "on_each_pair's_order": {"agree": 1, "disagree": 0}, "mean_difference": 4.2, "mean_absolute_difference_as_percent_of_the_mean_size": 23.8, "mean_absolute_difference_in_changes_between_members_as_percent_of_their_mean_size": 28.3}, "LDA against r²SCAN+rVV10": {"on_each_member's_sign": {"agree": 2, "disagree": 0}, "on_each_pair's_order": {"agree": 1, "disagree": 0}, "mean_difference": 8.55, "mean_absolute_difference_as_percent_of_the_mean_size": 46.3, "mean_absolute_difference_in_changes_between_members_as_percent_of_their_mean_size": 54.3}}}, {"quantity": "the wurtzite phase's C33, in GPa", "methods_and_checks": [{"for": ["GaN"], "about": "DFT, for one domain at 0 K, from structures that the learned potential PET-MAD proposed. Each functional has its own relaxations. Against measurements, the stiffness of stress-free cells in r²SCAN+rVV10 had errors of −2 to +5% (5 values) in GaN."}, {"for": ["Al0.75Sc0.25N", "Al0.67Sc0.33N"], "about": "DFT, for one domain at 0 K, from structures that the learned potential PET-MAD proposed. Each functional has its own relaxations. Against measurements, the stiffness of stress-free cells in r²SCAN+rVV10 had errors of −16 to +14% (19 values) in AlN and its alloys."}], "members": [{"member": "GaN", "r²SCAN+rVV10": 320.0, "r²SCAN": 318.0, "PBEsol": 301.0, "LDA": 319.0, "HSE06": 322.0}, {"member": "Al0.75Sc0.25N", "r²SCAN+rVV10": 157.0, "r²SCAN": 156.0, "PBEsol": 123.0, "LDA": 108.0, "HSE06": 149.0}, {"member": "Al0.67Sc0.33N", "r²SCAN+rVV10": 141.0, "r²SCAN": 148.0, "HSE06": 141.0}], "agreement": {"margin": 1.5, "all methods": {"on_each_member's_sign": {"agree": 3, "disagree": 0}, "on_each_pair's_order": {"agree": 3, "disagree": 0}}, "r²SCAN against r²SCAN+rVV10": {"on_each_member's_sign": {"agree": 3, "disagree": 0}, "on_each_pair's_order": {"agree": 3, "disagree": 0}, "mean_difference": 1.33, "mean_absolute_difference_as_percent_of_the_mean_size": 1.6, "mean_absolute_difference_in_changes_between_members_as_percent_of_their_mean_size": 5.0}, "HSE06 against r²SCAN+rVV10": {"on_each_member's_sign": {"agree": 3, "disagree": 0}, "on_each_pair's_order": {"agree": 3, "disagree": 0}, "mean_difference": -2.0, "mean_absolute_difference_as_percent_of_the_mean_size": 1.6, "mean_absolute_difference_in_changes_between_members_as_percent_of_their_mean_size": 5.6}, "PBEsol against r²SCAN+rVV10": {"on_each_member's_sign": {"agree": 2, "disagree": 0}, "on_each_pair's_order": {"agree": 1, "disagree": 0}, "mean_difference": -26.5, "mean_absolute_difference_as_percent_of_the_mean_size": 11.1, "mean_absolute_difference_in_changes_between_members_as_percent_of_their_mean_size": 9.2}, "LDA against r²SCAN+rVV10": {"on_each_member's_sign": {"agree": 2, "disagree": 0}, "on_each_pair's_order": {"agree": 1, "disagree": 0}, "mean_difference": -25.0, "mean_absolute_difference_as_percent_of_the_mean_size": 10.5, "mean_absolute_difference_in_changes_between_members_as_percent_of_their_mean_size": 29.4}}}]}